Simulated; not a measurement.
{"formula": "ZrRhCuSn", "space_group": "F-43m", "property": "band gap", "method": {"name": "HSE06, without phonons or spin–orbit coupling, but for the values that name the coupling", "program": "dft", "known_error": "In our tests on 13 compounds of Ru, Rh or Os without moments, to which it gave under 2.3 eV, HSE06's gap was always wider than the measured one, by 0.35 eV on average."}, "notes": ["HSE06's band edges were sought on its k-mesh, at points where the ground state's bands lie at or near their edges, and where its own levels pointed to a narrower gap. So a place that symmetry doesn't fix is usually taken from those bands, and is only rough.", "The change that spin–orbit coupling makes to the gap is from HSE06 made self-consistent with it.", "Coordinates of k are in the reciprocal axes of the conventional cell."], "values": {"band_gap_eV": 0.16, "gap_type": "indirect", "valence_top_at": "near k = (0.37, 0.37, 0)", "conduction_bottom_at": "X", "least_direct_gap_eV": 1.47, "least_direct_gap_at": "near k = (0.55, 0.18, 0)", "band_gap_with_spin_orbit_eV": 0.17, "least_direct_gap_with_spin_orbit_eV": 1.43}, "structure": {"cell": {"a": 6.445}, "sites": [["Zr", "4a", 0, 0, 0], ["Rh", "4c", 0.25, 0.25, 0.25], ["Cu", "4d", 0.75, 0.75, 0.75], ["Sn", "4b", 0.5, 0.5, 0.5]], "relaxed_in": "r²SCAN", "starting_structure": "a calculated one from the Open Quantum Materials Database"}, "ground_state": {"method": "r²SCAN", "program": "dft", "energy_above_hull_meV_per_atom": 58, "band_gap_eV": 0.0, "band_gap_with_spin_orbit_eV": 0.0, "magnetic_order": "none"}, "run_times": {"this_property": ["HSE06 single point with band energies, 2 runs (4 atoms): 8 s (4×4×4 k-mesh, bands at 2 k-points) and 14 s (6×6×6 k-mesh, bands at 3 k-points) on 16 vCPUs (AMD EPYC).", "HSE06+SOC single point with band energies (4 atoms, 4×4×4 k-mesh, bands at 2 k-points): 26 s on 16 vCPUs (AMD EPYC).", "Together these used 13 vCPU-minutes."]}}